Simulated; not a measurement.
{"formula": "Ag3AuSe2", "space_group": "I4_132", "property": "point defect", "of": {"defect": "Br on Se's site"}, "method": {"name": "DD-RSH-CAM supercell at one k-point, with the atoms held where r²SCAN left them after a search in PBEsol, and corrected for its size", "program": "VASP 6.6.1, with our DFT code for the band gap and the permittivities, and pydefect 0.10.1 for the correction", "known_error": "Seventeen donors' levels were 0.19 eV from measured ones on average, but the six deeper than 0.1 eV were 0.4 off and the worst 1.7."}, "notes": ["Charges from +1 to −1 were calculated, in a supercell of 48 atoms whose images lie 10.0 Å apart. There, at one mean-value k-point, away from Γ, VASP relaxed eleven defect structures with PBEsol, and then, with r²SCAN, the best at each charge that the defect held. A relaxation stops, often at its first step in the second functional, once it is predicted to gain under 4 meV more in the first or 8 meV in the second, and that gain is counted. One that runs out of steps may have up to 50 meV left. The size correction (after Kumagai and Oba) uses a static permittivity of 21, from our DFT code's perturbation theory with r²SCAN. That functional gives this crystal a direct gap of only 0.43 eV, so the permittivity is a rough one, from a coarse k-mesh that avoids the points of high symmetry.", "Only the nearest neighbours are listed, so longer bonds may be left out.", "A shallow level's depth isn't the hybrid's own, since the model takes its mass and permittivity from the study in r²SCAN.", "The remaining notes are on the crystal's structure and ground state.", "r²SCAN puts Cu's and Ag's filled d levels too high, so such a compound's gap is typically 0.6 to 1.1 eV too narrow, and can close."], "caution": "Some of these results are doubtful; see the notes after them.", "structure": {"cell": {"a": 10.036}, "sites": [["Ag", "24f", 0.3708, 0, 0.25], ["Au", "8a", 0.125, 0.125, 0.125], ["Se", "16e", 0.2675, 0.2675, 0.2675]], "relaxed_in": "r²SCAN", "starting_structure": "a measured one from the Crystallography Open Database"}, "values": {"host_band_gap_eV": 0.94, "stable_charges": [1, 0], "transition_levels": [{"charges": "+1/0", "above_valence_band_eV": 0.94, "below_conduction_band_eV": 0.0, "kind": "shallow donor"}]}, "ground_state": {"method": "r²SCAN", "program": "our DFT code", "energy_above_hull_meV_per_atom": 0, "magnetic_order": "none"}, "notes_on_the_results": {"notes": ["Those differ slightly, which adds to the error of any difference between the runs, and can by itself fail a check.", "VASP then ran DD-RSH-CAM on two of the defect's structures and on the perfect cell, with the atoms held. Those are the states that were stable in r²SCAN or might become so, and the hybrid hasn't tested any other charge. The valence-band top is the perfect cell's highest level, moved by r²SCAN's step from its k-point to the true top, and the gap of 0.9 eV is DD-RSH-CAM's by our DFT code. These values leave out spin–orbit coupling, which widens the ground state's gap by 0.02 eV. DD-RSH-CAM's share of exact exchange falls from 100% at short range to 8% at long range, which is the inverse of the crystal's electronic permittivity, and is half way between at 0.4 Å. Where a band edge is made of d levels whose shell isn't full, DD-RSH-CAM's gap can be far too wide: by 1 to 3 eV in the monoxides from MnO to NiO (Liu et al., 2020, J. Phys.: Condens. Matter 32, 015502). In our tests it is 0.7 eV too wide in TiO₂, whose shell is empty, and in LiCoO₂, whose cobalt has no moment, it is 6.5 eV where HSE06 gives 4.2.", "As the Fermi level rises through the gap, the defect's charge goes from +1 to 0. (+1/0) is shallow: no deeper state of its electron was found, and a hydrogen-like model with a calculated band mass of 0.2 free-electron masses binds it by under 0.01 eV. No negative state was found to be stable in the gap.", "Counting from the valence-band top, the study from r²SCAN's energies, in HSE06's gap of 0.9 eV, has (+1/0) shallow, under 0.01 eV from the conduction-band bottom by a hydrogen-like model.", "At a charge of +1, it has 1 Au at 2.56 Å and 6 Ag at 2.94 to 3.08 Å, where Se had 1 Au at 2.48 Å and 6 Ag at 2.76 to 2.88 Å.", "In DD-RSH-CAM some of the charge is in a band at a charge of 0, so that state is left out.", "At a charge of −1 the extra electrons spread widely from each of the search's usual starting structures that settled in PBEsol, whose conduction band lies too low. So four distorted starting structures were relaxed again at a k-point where that band lies 0.91 eV higher. None gave a settled structure with those electrons localised in the gap. A DX centre isn't ruled out.", "These further numbers aren't settled. A state at a charge of 0 isn't counted, since some of the charge is in a band. If it is counted, then by DD-RSH-CAM's own states, at +1 and 0, (+1/0) lies 0.47 eV inside the conduction band. The energy of so spread an electron depends on the cell. At its one k-point, the perfect crystal's lowest empty level lies 0.78 eV above the conduction-band bottom, and the electron gains up to 0.15 eV by exchange with itself.", "The remaining notes are on the crystal's structure and ground state.", "The ground state's band edges weren't searched for again with spin–orbit coupling, so its gap with that may be too wide."]}, "run_times": {"this_property": ["Our DFT code, r²SCAN DFPT permittivity and Born charges with their ground state (24 atoms, 5×5×5 k-mesh, further k-points of its own for the field's response): 2.5 min on 16 vCPUs (AMD EPYC).", "Our DFT code, RPA@r²SCAN dielectric matrix at one q-point with its ground state (24 atoms, 1 k-point, 2,109 empty bands, 100 eV screening cutoff): 63 s on 16 vCPUs (AMD EPYC).", "Our DFT code, DD-RSH-CAM single point, 2 runs (24 atoms, 3×3×3 k-mesh): 92 s to 2.5 min each on 16 vCPUs (AMD EPYC).", "Our DFT code, HSE06 single point, 2 runs (24 atoms, 3×3×3 k-mesh): 1.7 min each on 16 vCPUs (AMD EPYC).", "Our DFT code, r²SCAN single point with band energies (24 atoms, 32 k-points, bands at 4 k-points): 22 s on 4 vCPUs (AMD EPYC).", "Our DFT code, r²SCAN DFPT permittivity and Born charges with their ground state (24 atoms, 3×3×3 k-mesh): 12 min on 16 vCPUs (AMD EPYC).", "Our DFT code, r²SCAN DFPT Γ-point phonons with their ground state (24 atoms, 3×3×3 k-mesh): 35 min on 16 vCPUs (AMD EPYC).", "pydefect, finite-size charge corrections, 11 runs: 2 to 4 s each on 4 vCPUs, summing to 26 s.", "Its runs, timed or not, include those on the perfect crystal, and the semilocal search for the defect's structures."]}}